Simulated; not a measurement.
{"formula": "Ca2MgAs2", "space_group": "Cmc2_1", "property": "point defect", "of": {"defect": "Al on Mg's site"}, "method": {"name": "HSE06 supercell at one k-point, with the atoms held where r²SCAN+rVV10 left them after a search in PBEsol, and corrected for its size", "program": "VASP 6.6.1, with our DFT code for the band gap and the permittivities, and pydefect 0.10.1 for the correction"}, "notes": ["Charges from +1 to −1 were calculated, in a supercell of 50 atoms whose images lie 11.0 Å apart. There, at one mean-value k-point, away from Γ, VASP relaxed eleven defect structures with PBEsol, and then, with r²SCAN+rVV10, the best at each charge that the defect held. A relaxation stops, often at its first step in the second functional, once it is predicted to gain under 4 meV more in the first or 8 meV in the second, and that gain is counted. One that runs out of steps may have up to 50 meV left. The size correction (after Kumagai and Oba) uses a static permittivity of 14.3 to 15.1 by axis.", "Only the nearest neighbours are listed, so longer bonds may be left out.", "A shallow level's depth isn't the hybrid's own, since the model takes its mass and permittivity from the study in r²SCAN.", "The remaining notes are on the crystal's structure and ground state.", "The gap in r²SCAN+rVV10 is typically 20 to 30% too narrow, by our tests."], "values": {"host_band_gap_eV": 1.9, "stable_charges": [1, 0], "transition_levels": [{"charges": "+1/0", "above_valence_band_eV": 1.87, "below_conduction_band_eV": 0.02, "kind": "shallow donor"}]}, "structure": {"cell": {"a": 4.284, "b": 16.198, "c": 7.205}, "sites": [["Ca", "4a", 0, 0.0345, 0], ["Ca", "4a", 0, 0.2013, 0.3364], ["Mg", "4a", 0, 0.4022, 0.157], ["As", "4a", 0, 0.1767, 0.7513], ["As", "4a", 0, 0.4383, 0.7918]], "relaxed_in": "r²SCAN+rVV10", "starting_structure": "a calculated one, made by putting other elements into a structure from the Materials Project or the Crystallography Open Database and relaxing it with the learned potential PET-OMat"}, "ground_state": {"method": "r²SCAN+rVV10", "program": "our DFT code", "energy_above_hull_meV_per_atom": 0, "magnetic_order": "none"}, "notes_on_the_results": {"notes": ["VASP then ran HSE06 on three of the defect's structures and on the perfect cell, with the atoms held. Those are the states that were stable in r²SCAN or might become so, and the hybrid hasn't tested any other charge. The valence-band top is the perfect cell's highest level, moved by r²SCAN's step from its k-point to the true top, and the gap of 1.9 eV is HSE06's by our DFT code.", "As the Fermi level rises through the gap, the defect's charge goes from +1 to 0. (+1/0) is shallow: no deeper state of its electron was found, and a hydrogen-like model with a calculated band mass of 0.37 free-electron masses binds it by roughly 0.023 eV. No negative state was found to be stable in the gap (though the crossing (+1/−1) lies only 0.24 eV inside the conduction band).", "Counting from the valence-band top, the study from r²SCAN+rVV10's energies, in the same gap, has (+1/0) shallow, about 0.023 eV from the conduction-band bottom by a hydrogen-like model.", "At a charge of +1, it has 4 As at 2.47 to 2.62 Å, where Mg had 4 As at 2.58 to 2.76 Å."], "on_the_method": {"known_error": "Twenty donors' levels were 0.13 eV from measured ones on average, but the eight deeper than 0.1 eV were 0.3 off and the worst 1.2."}}, "run_times": {"this_property": ["Our DFT code, r²SCAN single point, 2 runs (10 atoms): 10 s (48 k-points) and 23 s (162 k-points) on 4 vCPUs (AMD EPYC).", "Our DFT code, r²SCAN single point with band energies, 4 runs (10 atoms, 48 k-points): from 9 s (bands at 7 k-points) to 32 s (bands at 67 k-points) on 4 vCPUs (AMD EPYC), summing to 66 s.", "Our DFT code, HSE06 single point with band energies (10 atoms, 48 k-points, bands at 2 k-points): 75 s on 16 vCPUs (AMD EPYC).", "Our DFT code, r²SCAN single point with band energies (10 atoms, 80 k-points, bands at 4 k-points): 14 s on 4 vCPUs (AMD EPYC).", "Our DFT code, r²SCAN DFPT Γ-point phonons, permittivity and Born charges with their ground state (10 atoms, 60 k-points, further k-points of its own for the field's response): 41 s on 16 vCPUs (AMD EPYC).", "pydefect, finite-size charge corrections, 13 runs: 2 to 3 s each on 4 vCPUs, summing to 28 s.", "Its runs, timed or not, include those on the perfect crystal, and the semilocal search for the defect's structures."]}}